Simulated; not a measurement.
{"formula": "FrBiTe2", "space_group": "R-3m", "property": "Bader charges", "method": {"name": "r²SCAN+rVV10, with Bader's analysis of the density", "program": "our DFT code", "known_error": "In our tests on over 100 crystals, our DFT code's and VASP's mean charges of an element differed by 0.01 e in the median, and by about 0.3 e at most, in perchlorates, where our DFT code's match a calculation with all the electrons."}, "notes": ["A Bader charge is not an oxidation state: in a salt it's usually smaller, and in an alloy it also counts how the atoms share the space.", "Our own script averages the atoms' charges, and gives any maximum of the density on a bond between two like atoms of a non-metal or metalloid to those atoms.", "The values leave out spin–orbit coupling.", "The remaining notes are on the crystal's structure and ground state.", "Rough estimates, from structures that learned potentials relaxed, put some other structures of this formula higher, and DFT didn't calculate them.", "Nearly all the compounds of Fr from which the hull is built are copies of like elements' compounds, so a missing competing phase is likelier than usual.", "Without spin–orbit coupling, the gap in r²SCAN+rVV10 of a compound of Pb, Bi or Po can be far wider than the real one, as it is in PbTe and Bi₂Te₃.", "With spin–orbit coupling a gap in r²SCAN+rVV10 is usually too narrow, so it needn't be nearer the real one than the gap without."], "values": {"mean_charges_e": {"Fr": 0.75, "Bi": 0.89, "Te": -0.82}, "mean_basin_volumes_Å3": {"Fr": 44.9, "Bi": 27.1, "Te": 46.5}}, "structure": {"cell": {"a": 4.584, "c": 27.202}, "sites": [["Fr", "3a", 0, 0, 0], ["Bi", "3b", 0, 0, 0.5], ["Te", "6c", 0, 0, 0.2305]], "relaxed_in": "r²SCAN+rVV10", "starting_structure": "a guess, made by putting other elements into another crystal's structure, with its cell estimated from like compounds, by learned potentials and a fit to DFT's volumes"}, "ground_state": {"method": "r²SCAN+rVV10", "program": "our DFT code", "energy_above_hull_meV_per_atom": 0, "magnetic_order": "none"}, "run_times": {"this_property": ["Our DFT code, r²SCAN+rVV10 single point with Bader charges (4 atoms, 256 k-points): 34 s on 4 vCPUs (Intel Xeon)."]}}